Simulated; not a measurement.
{"formula": "K2AlF5·H2O", "space_group": "Cmcm", "property": "a calculation that gave no result", "of": {"calculation": "Bader's analysis"}, "method": {"name": "Bader's analysis, for the crystal as relaxed in r²SCAN", "program": "dft"}, "notes": ["The remaining notes are on the crystal's structure and ground state.", "The gap in r²SCAN is typically 20 to 30% too narrow, by our tests."], "structure": {"cell": {"a": 9.045, "b": 7.992, "c": 7.489}, "sites": [["K", "8g", 0.2161, 0.2809, 0.25], ["Al", "4a", 0, 0, 0], ["O", "4c", 0, 0.5315, 0.25], ["H", "8f", 0, 0.3938, 0.6474], ["F", "4c", 0, 0.0016, 0.25], ["F", "8e", 0.1967, 0, 0], ["F", "8f", 0, 0.2238, 0.5]], "relaxed_in": "r²SCAN", "starting_structure": "a measured one from the Crystallography Open Database"}, "ground_state": {"method": "r²SCAN", "program": "dft", "energy_above_hull_meV_per_atom": 0, "magnetic_order": "none"}, "notes_on_the_results": {"notes": ["The DFT code has no result, since this run didn't finish."]}, "run_times": {"this_calculation": ["r²SCAN single point with Bader charges, stopped by an error, 3 runs (22 atoms, 144 k-points): 49 to 89 s each on 16 vCPUs (AMD EPYC), summing to 3.1 min."]}}